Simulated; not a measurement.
{"material": "amorphous Zr₇₉Hf₂₁ oxide", "nominal_atomic_percent": {"Hf": 7.0, "O": 66.67, "Zr": 26.33}, "how_its_cells_were_made": "The learned potential PET-MAD-S 1.6 cooled 6 melts of about 100 atoms (starting temperature 3700 to 4100 K) at 80 to 91 K/ps, with its pressure corrected to DFT's, to 45% of their starting temperature, and then to 300 K in a few ps. VASP, in r²SCAN+rVV10 without spin, then relaxed each glass's atoms and volume at 0 K. Springs kept the hot anions from pairing. So fast a quench leaves more disorder than a real glass has, and the composition may really crystallise or unmix.", "cell": "Number 4 of 6. One cell's values scatter about the glass's.", "atoms_in_the_cell": {"Hf": 7, "O": 68, "Zr": 27}, "structure": {"method": "A learned potential's quench, last relaxed in r²SCAN+rVV10 by our DFT code.", "cubic_cell_side_angstrom": 10.941, "positions_angstrom": {"Hf": [[1.59, 2.73, 4.22], [5.86, 5.54, 2.7], [4.79, 10.5, 10.7], [1.99, 10.28, 4.9], [2.21, 10.12, 1.75], [0.98, 5.41, 6.74], [8.2, 9.89, 8.83]], "O": [[8.73, 7.87, 2.68], [10.55, 6.46, 5.71], [5.21, 3.92, 1.79], [6.82, 9.01, 7.73], [8.59, 8.14, 5.26], [2.44, 6.4, 5.21], [5.83, 7.9, 5.6], [5.8, 1.37, 3.09], [4.81, 2.99, 6.31], [2.37, 2.73, 1.29], [10.61, 3.01, 0.74], [10.1, 10.25, 8.14], [2.92, 9.16, 0.05], [7.27, 5.63, 0.64], [7.23, 10.04, 2.31], [1.9, 4.14, 10.17], [10.1, 5.53, 0.03], [10.76, 2.56, 3.45], [1.1, 3.78, 5.75], [0.92, 7.29, 7.7], [1.86, 4.59, 3.14], [7.81, 5.0, 3.11], [5.78, 1.4, 0.39], [5.39, 8.53, 0.38], [10.49, 4.87, 8.18], [7.48, 3.69, 7.82], [0.49, 8.23, 9.84], [9.47, 0.03, 3.25], [8.35, 2.19, 1.91], [5.34, 0.65, 7.15], [9.38, 0.23, 0.38], [3.01, 5.22, 7.37], [9.97, 1.92, 6.84], [6.34, 7.56, 2.65], [7.11, 2.37, 5.04], [1.06, 0.55, 0.6], [9.16, 7.96, 7.84], [7.97, 6.2, 8.91], [4.22, 9.84, 8.8], [3.56, 2.14, 3.85], [1.49, 10.7, 9.2], [3.98, 10.46, 5.26], [0.18, 7.23, 3.41], [6.88, 10.27, 10.42], [3.68, 1.27, 10.07], [1.37, 0.39, 3.17], [2.39, 8.86, 3.31], [8.15, 1.05, 8.93], [10.24, 5.03, 2.53], [1.88, 6.38, 1.11], [4.92, 5.82, 10.49], [3.65, 8.09, 7.07], [2.31, 2.14, 8.08], [8.86, 8.63, 10.38], [5.82, 5.78, 7.4], [4.97, 3.65, 9.12], [0.07, 9.5, 4.88], [10.91, 1.89, 9.24], [2.93, 6.98, 9.53], [5.36, 5.26, 4.67], [8.03, 3.38, 10.37], [1.49, 9.72, 6.87], [4.05, 6.58, 2.4], [6.7, 10.61, 4.91], [8.03, 5.57, 5.7], [1.57, 1.14, 5.65], [0.3, 9.28, 1.35], [3.96, 0.05, 1.59]], "Zr": [[5.04, 9.58, 6.88], [3.42, 5.04, 9.28], [7.7, 1.03, 3.55], [7.05, 8.78, 4.08], [7.5, 7.06, 6.98], [4.33, 2.18, 1.83], [10.64, 8.43, 6.55], [7.71, 1.35, 10.92], [5.08, 1.34, 5.03], [6.63, 4.05, 6.03], [2.13, 6.63, 3.24], [1.02, 4.52, 1.24], [10.54, 1.33, 1.96], [9.32, 2.91, 8.35], [10.31, 9.05, 3.05], [3.76, 7.26, 0.47], [2.31, 8.76, 8.7], [7.32, 8.58, 0.98], [10.09, 6.65, 9.37], [8.78, 4.35, 1.29], [9.36, 6.15, 3.98], [0.63, 0.84, 7.49], [6.69, 4.88, 9.69], [4.26, 6.39, 6.1], [4.28, 2.03, 8.15], [1.76, 2.01, 10.24], [10.85, 10.05, 10.37]]}}, "density": {"method": "The volume that VASP's r²SCAN+rVV10 gave after the learned potential's quench.", "known_error": "It was 4% from the measured density (root mean square) in 45 oxide glasses and dense films.", "g_per_cm3": 6.09}, "thermal_conductivity": {"method": "Calculated by the harmonic theory of Allen and Feldman, in r²SCAN+rVV10 without spin, by our plane-wave PAW DFT code. That relaxed the cell's atoms again at its volume, to 0.003 eV/Å, and found its force constants by perturbation theory, at 500 eV and Γ. They were interpolated to 4×4×4 wavevectors, with the long-ranged forces of the Born charges. A mode's diffusivity sums its couplings to the others by the heat flux, and we gave that sum's delta function a Gaussian's standard deviation of 1.1 meV, which is four spacings of the lower half of the modes. The modes have Bose–Einstein statistics, and the structure is frozen at every temperature. Anharmonicity, the long free paths of sound waves, any electrons' heat and a film's interfaces are left out.", "known_error": "It usually reads low, and it failed its check on films. For about 55 bulk oxide glasses at room temperature, it gave a median 0.8 of the measured value, and 0.65 to 1.1 for eight in ten. About a quarter of those were measured as diffusivities, which we multiplied by our own heat capacities. For 19 oxide and nitride films the median was 0.8 too, but that range was 0.5 to 1.6, and it predicted the changes between one laboratory's films no better than assuming none. In–Zn and In–Ga–Zn oxides read 0.45 to 0.75, and no oxide of Hf or Zr could be checked. Other temperatures are nearly unchecked, and the cold values can be much lower still, as Si₃N₄'s was at 100 K.", "at_300_k_w_per_m_k": 0.961, "along_x_y_and_z_at_300_k_w_per_m_k": [0.985, 0.952, 0.944], "by_temperature_w_per_m_k": {"100 K": 0.456, "150 K": 0.651, "200 K": 0.791, "250 K": 0.891, "300 K": 0.961, "400 K": 1.05, "500 K": 1.09, "600 K": 1.12}}, "dielectric_response": {"method": "Perturbation theory in r²SCAN+rVV10 by our DFT code, on a shifted 2×2×2 mesh, with the ions' part from the harmonic modes at Γ. One soft mode can dominate that part in a cell.", "known_error": "These weren't themselves checked against measurements. In 356 oxide cells both constants were a median 2% above those of a method in VASP, whose static constant erred by about 25% against measured oxides. That one was 1.6 to 1.8 times too high for five of nine films with much La or Zr, and only 0.4 to 0.6 of the four highest measured constants, those of Nb₂O₅, SrTa₂O₆, LaLuO₃ and a bismuth borate.", "electronic_dielectric_constant": 4.54, "static_dielectric_constant": 22.3, "mean_born_charges_e": {"Hf": 5.1, "O": -2.56, "Zr": 5.12}}, "run_times": ["r²SCAN+rVV10 relaxation, perturbation theory with a field and Allen–Feldman sums in our DFT code (102 atoms): 462 s on 16 vCPUs (AMD EPYC)."]}